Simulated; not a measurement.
{"step": "SiH(CH3)2* → Si(CH3)2* + H*", "face": "W(110)", "about": "Part of a network of reactions for the thermal atomic layer deposition of W on itself. The slab was cut from the crystal at rev-vdW-DF2's lattice (a = 3.172 Å), and is 6.7 Å thick, with its lowest 50% of atoms held. In rev-vdW-DF2's tests of this slab with Cl, CO and an adatom, a finer k-mesh than the energies' moved an energy of adsorption by up to 0.04 eV (2.1%), a wider cell (where the site was the same) by 0.010 eV (0.5%), and more held layers by 0.02 eV (0.8%), where the percentages are of those energies' mean size.", "method": "Plane-wave PAW DFT in our DFT code. rev-vdW-DF2 made the structures and vibrations, from starts that learned potentials proposed, and r²SCAN+rVV10, optB88-vdW and RPBE are single points on those structures. optB88-vdW is close kin to rev-vdW-DF2, so their agreement shows little, and RPBE has no dispersion, so it binds large fragments too weakly. A star marks what is adsorbed. Each fragment is alone in its cell on a clean face, where a film that grows is crowded and rough. Energies are electronic, with no zero-point energy unless they say so. The slab is W64, with its lowest 32 atoms held, in a cell of 1.14 nm² by 25 Å, with a dipole correction. Its k-mesh is 3×3 for structures and 3×3 for energies, which are extrapolated from a Gaussian smearing of 0.2 eV. Each energy had a search for lower electronic states. rev-vdW-DF2's also tested for a magnet, and the other methods have spin only where it found one. Wavenumbers are with the slab held still, so by the reduced mass the stretch of a bond to one of its atoms is too low, by up to about half where that atom is much the lighter. Reactants and products are each at their lowest found, and apart, from runs that aren't among those timed here. Atoms count as bonded within 1.22 times the sum of their covalent radii plus 0.1 Å, and hollows of different stacking aren't told apart.", "search": "The learned potential PET-MAD began 18 scans and 40 guesses with the bonds half made, and refined the lowest, which it also tried at 24 other places. Another learned potential climbed from 32 copies of the lowest tops. DFT tried 4 of the lowest paths, and a lower one may exist. Moves between sites and conformers are taken to be faster than the step. One calculator jumped between all these structures, which is the likely cause of any warning on its trajectory's energy.", "known_errors": ["Against 15 barriers of small molecules on Ru, Rh, Ir and NiAl, derived from measurements (three are those of functionals that match molecular beams, one of them RPBE), the mean absolute error was 0.41 eV (46% of the mean size) in rev-vdW-DF2, 0.50 (55%) in r²SCAN+rVV10, 0.35 (39%) in optB88-vdW and 0.16 (18%) in RPBE. On average rev-vdW-DF2 put the 7 from the gas 0.56 eV (77%) too low, the 5 splittings on the surface 0.29 eV (31%) too low and the 3 recombinations 0.28 eV (22%) too high. In rev-vdW-DF2, 29 differences between them of over 0.2 eV (0.87 on average) were 58% off, and 86% had the right sign. So rev-vdW-DF2 missed our pass mark (0.2 eV and 25%, with differences under 50% off and 85% right in sign). RPBE met it. Trends between faces are barely tested. No measured case had a halogen, a precursor or a large ligand, or was on Mo or a silicide.", "A random 162 steps were searched again on PET-MAD alone, about three times as hard and from another seed. In rev-vdW-DF2 its top was over 0.1 eV lower (about 14% of a typical barrier) in 24, and that much higher in 11. Only 10 of the lower ones were converged saddles that lead to the products, and those were at most 0.5 eV lower.", "As a test of the program alone, VASP made r²SCAN+rVV10 single points on the same structures for 1099 steps of smaller fragments without spin. Its barriers differed from our DFT code's by a mean 0.004 eV (0.6% of their mean size), and by at most 0.03."], "outcome": "The top is a saddle that was converged on DFT's forces, with a negative curvature along its mode. DFT relaxations from its two sides gave the structures before and after it. Those could stop at 0.05 eV/Å, so either may be a shelf and no true minimum.", "top_above_the_reactants_eV": {"rev-vdW-DF2": 0.14, "r²SCAN+rVV10": 0.13, "optB88-vdW": 0.18, "RPBE": 0.17, "range": "0.05 eV, 32% of their mean size (0.05 eV without RPBE)"}, "reaction_energy_eV": {"rev-vdW-DF2": -0.17, "r²SCAN+rVV10": -0.25, "optB88-vdW": -0.12, "RPBE": -0.16, "range": "0.13 eV, 74% of their mean size (0.13 eV without RPBE)", "signs": "agree"}, "rates": {"about": "By transition-state theory, at kT/h over the highest in free energy of the top and the two sides, with no tunnelling, diffusion or count of equivalent paths. Where two fragments meet, a constant is per site, and is to be multiplied by both coverages. The adsorbate's atoms vibrate harmonically on a rigid slab, with imaginary modes and those under 50 cm⁻¹ raised to that, which understates the entropy of what is loosely bound.", "°C": [200, 300, 400], "forward": {"rev-vdW-DF2_zero_point_change_to_the_top_eV": -0.07, "rev-vdW-DF2_prefactor_over_the_top_at_300_°C_per_s": "1.0e+13", "log10_rate_constant_per_s": {"rev-vdW-DF2": [12.1, 12.4, 12.5], "r²SCAN+rVV10": [12.3, 12.5, 12.6], "optB88-vdW": [11.7, 12.0, 12.2], "RPBE": [11.9, 12.1, 12.3], "range": [0.6, 0.5, 0.4], "range_without_RPBE": [0.6, 0.5, 0.4]}}, "backward": {"rev-vdW-DF2_zero_point_change_to_the_top_eV": -0.03, "rev-vdW-DF2_prefactor_over_the_top_at_300_°C_per_s": "7.5e+12", "log10_rate_constant_per_s": {"rev-vdW-DF2": [9.7, 10.3, 10.8], "r²SCAN+rVV10": [9.1, 9.8, 10.3], "optB88-vdW": [9.8, 10.4, 10.8], "RPBE": [9.6, 10.2, 10.6], "range": [0.7, 0.6, 0.5], "range_without_RPBE": [0.7, 0.6, 0.5]}}}, "in_rev-vdW-DF2": {"apart": {"SiH(CH3)2*": "Si to 3 W; H to 1 W", "Si(CH3)2*": "Si to 4 W; C to 1 W", "H*": "H to 3 W"}, "along_the_path": {"before": {"eV_against_the_top_on_the_structures_mesh": -0.15, "parting_Si5–H6_Å": 1.69, "bonded": "Si to 3 W; H to 1 W; C to 1 W"}, "top": {"eV_against_the_top_on_the_structures_mesh": 0.0, "parting_Si5–H6_Å": 2.05, "bonded": "Si to 3 W; H to 1 W; C to 1 W"}, "after": {"eV_against_the_top_on_the_structures_mesh": -0.32, "parting_Si5–H6_Å": 3.33, "bonded": "Si to 4 W; H to 3 W; C to 1 W"}}, "at_the_top": {"bonds_to_the_slab_Å": {"Si5–W(s)": [2.55, 2.58, 2.73], "H6–W(s)": [1.8], "C7–W(s)": [2.66]}, "own_bonds_Å": {"C1–Si5": 1.89, "Si5–C7": 1.94}, "bader_charge_e": -0.4, "bader_charges_e": {"C1": -0.69, "Si5": 1.27, "C7": -0.71}, "work_function_eV": {"clean": 5.02, "with_it": 4.51}, "d_band_centre_of_the_bonded_atoms_when_clean_eV": 0.0, "largest_move_of_a_slab_atom_Å": 0.09, "wavenumbers_cm-1": "601i 74 94 136 144 176 200 210 273 300 547 569 656 695 703 728 812 1216 1264 1299 1387 1393 1400 1676 2609 2929 2939 3010 3017 3018", "structure_Å": "C1 0.00 0.00 3.54; H2 -0.69 -0.63 4.12; H3 0.32 0.85 4.15; H4 0.88 -0.60 3.27; Si5 -0.86 0.62 1.97; H6 0.00 2.46 1.66; C7 -2.33 1.66 2.72; H8 -3.13 2.16 2.11; H9 -2.90 0.96 3.36; H10 -1.90 2.48 3.31; W(s) -1.53 -0.91 0.01; W(s) -2.49 1.71 0.07; W(s) 0.36 1.76 0.04"}}, "run_times": ["a search for a fragment's poses with the learned potential PET-MAD (74 atoms): 507 s on 16 vCPUs (Intel Xeon).", "a search for a step's saddles with the learned potential PET-MAD (74 atoms): 880 s on 16 vCPUs (AMD EPYC).", "rev-vdW-DF2 search for a saddle and its ends in our DFT code, with the learned potential PET-MAD choosing the steps, 2 runs (74 atoms): 788 to 2,259 s each on 16 vCPUs (AMD EPYC, Intel Xeon).", "rev-vdW-DF2 relaxation of a slab in our DFT code (64 atoms): 78 s on 16 vCPUs (Intel Xeon).", "rev-vdW-DF2 single point on a slab in our DFT code, with a search for lower electronic states, 3 runs (64 to 74 atoms): 122 to 513 s each on 16 vCPUs (AMD EPYC, Intel Xeon).", "r²SCAN+rVV10 single point on a slab in our DFT code, with a search for lower electronic states, 2 runs (64 to 74 atoms): 151 to 171 s each on 16 vCPUs (AMD EPYC).", "optB88-vdW single point on a slab in our DFT code, with a search for lower electronic states, 2 runs (64 to 74 atoms): 45 to 108 s each on 16 vCPUs (AMD EPYC, Intel Xeon).", "RPBE single point on a slab in our DFT code, with a search for lower electronic states, 2 runs (64 to 74 atoms): 29 to 67 s each on 16 vCPUs (AMD EPYC).", "searches for saddles and their ends with a learned potential, and not DFT (74 atoms): 12 s on one shared H100.", "rev-vdW-DF2 force constants of an adsorbate by finite differences in our DFT code, 2 runs (74 atoms): 1,064 to 1,066 s each on 16 vCPUs (AMD EPYC)."]}